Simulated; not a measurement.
{"formula": "NaBaUO4", "space_group": "I4mm", "property": "magnetic ground state among collinear orders", "method": {"name": "r²SCAN+U (U = 1 eV on uranium)", "program": "dft", "known_error": "On oxides and halides of Ce and uranium we have tested it on only two measured magnets, which are too few to give its error."}, "notes": ["The moments are spins alone, and a site's is that within a sphere whose radius is about 0.4 of its atom's shortest bond.", "A label such as O1 counts that element's sites, in the structure's order.", "The values with spin–orbit coupling rest on a further run, with no atom moved and the spins started along c. All the others leave it out. A small change in an actinide's spin doesn't show that the coupling matters little.", "The moments on uranium are the spins alone, without the orbital moment, which opposes the spin and is usually as large or larger. The real moments on uranium, and their order, may be quite different, or they may vanish.", "In our tests on UO₂, CeO₂ and CeF₃, the gap in r²SCAN+U was about 1 to 3 eV too narrow (against the measured gaps in Chen and Kaltsoyannis, J. Phys. Chem. C 126, 11426, 2022; Lukens et al., Chemical Science, 2023; and Itoh et al., Journal of Luminescence, 2009).", "With spin–orbit coupling a gap in r²SCAN+U is usually too narrow, so it needn't be nearer the real one than the gap without."], "caution": "Some of these results are doubtful; see the notes after them.", "structure": {"cell": {"a": 4.375, "c": 12.947}, "sites": [["Na", "2a", 0, 0, 0], ["Ba", "2a", 0, 0, 0.3053], ["U", "2a", 0, 0, 0.6527], ["O", "2a", 0, 0, 0.4965], ["O", "2a", 0, 0, 0.8153], ["O", "4b", 0, 0.5, 0.1609]], "relaxed_in": "r²SCAN+U (U = 1 eV on uranium)", "starting_structure": "a calculated one from the Alexandria database"}, "values": {"magnetic_order": "antiferromagnetic", "kind_of_order_is_decided_in_this_method": true, "net_moment_μB_per_formula_unit": 0.0, "site_moments_μB": {"U": [0.85, -0.85], "O1": [0.04, -0.04], "O2": [0.04, -0.04]}, "with_spin_orbit": {"sizes_of_spin_moments_μB": {"U": 0.8}}, "without_it_on_the_same_k_points": {"sizes_of_spin_moments_μB": {"U": 0.85}}, "list_of_orders": [{"order": "the ground state's order (spins opposed in all of the U–U pairs at 4.37 Å and half at 7.17 Å)", "energy_meV_per_magnetic_atom": -6.0}, {"order": "spins opposed in half of the U–U pairs at 4.37 Å and half at 7.17 Å", "energy_meV_per_magnetic_atom": -3.0}, {"order": "spins opposed in none of the U–U pairs at 4.37 Å and all at 7.17 Å", "energy_meV_per_magnetic_atom": 0.0}, {"order": "parallel spins", "energy_meV_per_magnetic_atom": 0}]}, "ground_state": {"method": "r²SCAN+U", "program": "dft", "energy_above_hull_meV_per_atom": 77}, "notes_on_the_results": {"notes": ["By their coarse meshes of k-points, the list's energies can be several meV off.", "Spins are opposed in all of the U–U pairs at 4.37 Å and in none at 6.19 Å. The spins form alternating (110) layers, 3.1 Å apart. The pairs that O bridges at over 140° are U–O–U at 4.37 Å (174°), all opposed.", "This is the lowest state found from five collinear starts. The list's distances and energies, per U, are from rougher runs with fewer k-points, on the structure relaxed from parallel spins. With the full k-points, and relaxed only where that promised a gain, this state lies 5.9 meV per U below parallel spins. Relaxing this order promised next to no gain, so its structure is the one to which the parallel start relaxed. The list leaves out the state without moments, which lies at +847.", "The electrons with a U may settle in several states, and this is the lowest that a search found in this cell."]}}